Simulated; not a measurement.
{"formula": "Ca5As3", "space_group": "P6_3/mcm", "property": "shifts of the vibrations at Γ with pressure", "method": {"name": "harmonic modes at Γ, from force constants by displacements in r²SCAN+rVV10, in cells with 2% less and more volume, with the shape and atoms relaxed, in the same magnetic order", "program": "The DFT code, with our own scripts for the modes and their slopes", "known_error": "In our only test on a metal, Sb, the slope was nearly twice the measured one, while in 14 insulators without moments, half of 62 measured slopes, all under 10 cm⁻¹ per GPa, were met within 0.4."}, "notes": ["A Grüneisen parameter is −d ln ν/d ln V, and a slope is that times the frequency over the bulk modulus, both at zero pressure and 0 K.", "A line whose frequency is imaginary or zero is given no shift.", "Under 50 cm⁻¹ neither a Grüneisen parameter nor a slope counts as a value, since a small error in the forces can change them much.", "In our tests, two codes' Grüneisen parameters differed by up to 0.15 for lines above 170 cm⁻¹, and mostly by up to 0.4 for those from 90 to 150, and none under 90 was compared. For a line near 90 cm⁻¹ that pressure softens fast, they were −5.9 and −4.4.", "In our tests on 20 non-magnetic metals in r²SCAN, 1.5 times the k-points along each axis changed the highest line's Grüneisen parameter by 3% or less in 18, and by 10 and 14% in the other two.", "A negative frequency is an imaginary one.", "The k-points can move a metal's low modes far: in our tests a denser mesh raised one by half in one metal, and made a large imaginary one real in another.", "Wavevectors q are in the reciprocal axes of the conventional cell."], "caution": "Some of these results are doubtful; see the notes after them.", "structure": {"cell": {"a": 8.458, "c": 6.722}, "sites": [["Ca", "4d", "1/3", "2/3", 0], ["Ca", "6g", 0.2538, 0, 0.25], ["As", "6g", 0.6106, 0, 0.25]], "relaxed_in": "r²SCAN+rVV10", "starting_structure": "a calculated one from the Materials Project"}, "values": {"highest_mode_slope_cm-1_per_GPa": 7.1, "highest_mode_gruneisen_parameter": 1.15, "least_gruneisen_parameter_of_modes_from_50_cm-1": 0.4, "modes": [{"frequency_cm-1": -3, "symmetry": "E1g", "allowed_in": "Raman", "gruneisen_parameter": null, "slope_cm-1_per_GPa": null, "kinetic_energy_and_motion": "Ca 89%"}, {"frequency_cm-1": 47, "symmetry": "A2u", "allowed_in": "infrared", "gruneisen_parameter": null, "slope_cm-1_per_GPa": null, "kinetic_energy_and_motion": "Ca 69%, As 31%"}, {"frequency_cm-1": 66, "symmetry": "E2u", "allowed_in": "neither Raman nor infrared", "gruneisen_parameter": 5.8, "slope_cm-1_per_GPa": 8.7, "kinetic_energy_and_motion": "As 69%, Ca 31%"}, {"frequency_cm-1": 110, "symmetry": "E2g", "allowed_in": "Raman", "gruneisen_parameter": 1.3, "slope_cm-1_per_GPa": 3.1, "kinetic_energy_and_motion": "As 51%, Ca 49%"}, {"frequency_cm-1": 112, "symmetry": "E2u", "allowed_in": "neither Raman nor infrared", "gruneisen_parameter": 1.6, "slope_cm-1_per_GPa": 4.2, "kinetic_energy_and_motion": "Ca 69%, As 31%"}, {"frequency_cm-1": 118, "symmetry": "E1g", "allowed_in": "Raman", "gruneisen_parameter": 0.4, "slope_cm-1_per_GPa": 1.1, "kinetic_energy_and_motion": "As 72%, Ca 28%"}, {"frequency_cm-1": 120, "symmetry": "B2g", "allowed_in": "neither Raman nor infrared", "gruneisen_parameter": 2.8, "slope_cm-1_per_GPa": 7.7, "kinetic_energy_and_motion": "As 63%, Ca 37%"}, {"frequency_cm-1": 122, "symmetry": "A2g", "allowed_in": "neither Raman nor infrared", "gruneisen_parameter": 1.1, "slope_cm-1_per_GPa": 2.9, "kinetic_energy_and_motion": "As 82%, Ca 18%"}, {"frequency_cm-1": 124, "symmetry": "E2g", "allowed_in": "Raman", "gruneisen_parameter": 1.2, "slope_cm-1_per_GPa": 3.4, "kinetic_energy_and_motion": "Ca 79%, As 21%"}, {"frequency_cm-1": 124, "symmetry": "B1u", "allowed_in": "neither Raman nor infrared", "gruneisen_parameter": 0.8, "slope_cm-1_per_GPa": 2.1, "kinetic_energy_and_motion": "As 74%, Ca 26%"}, {"frequency_cm-1": 141, "symmetry": "B1g", "allowed_in": "neither Raman nor infrared", "gruneisen_parameter": 1.6, "slope_cm-1_per_GPa": 5.1, "kinetic_energy_and_motion": "Ca 100%; stretches Ca–As"}, {"frequency_cm-1": 149, "symmetry": "B2g", "allowed_in": "neither Raman nor infrared", "gruneisen_parameter": 1.1, "slope_cm-1_per_GPa": 3.7, "kinetic_energy_and_motion": "Ca 63%, As 37%"}, {"frequency_cm-1": 155, "symmetry": "E1u", "allowed_in": "infrared", "gruneisen_parameter": 0.9, "slope_cm-1_per_GPa": 3.2, "kinetic_energy_and_motion": "As 84%, Ca 16%"}, {"frequency_cm-1": 158, "symmetry": "E2g", "allowed_in": "Raman", "gruneisen_parameter": 1.3, "slope_cm-1_per_GPa": 4.5, "kinetic_energy_and_motion": "As 96%"}, {"frequency_cm-1": 158, "symmetry": "E1g", "allowed_in": "Raman", "gruneisen_parameter": 1.8, "slope_cm-1_per_GPa": 6.5, "kinetic_energy_and_motion": "Ca 83%, As 17%; stretches Ca–As"}, {"frequency_cm-1": 158, "symmetry": "A2u", "allowed_in": "infrared", "gruneisen_parameter": 1.5, "slope_cm-1_per_GPa": 5.5, "kinetic_energy_and_motion": "Ca 84%, As 16%; stretches Ca–As"}, {"frequency_cm-1": 158, "symmetry": "E2u", "allowed_in": "neither Raman nor infrared", "gruneisen_parameter": 1.3, "slope_cm-1_per_GPa": 4.6, "kinetic_energy_and_motion": "Ca 100%"}, {"frequency_cm-1": 159, "symmetry": "A1g", "allowed_in": "Raman", "gruneisen_parameter": 0.8, "slope_cm-1_per_GPa": 2.7, "kinetic_energy_and_motion": "As 91%"}, {"frequency_cm-1": 161, "symmetry": "B2u", "allowed_in": "neither Raman nor infrared", "gruneisen_parameter": 0.9, "slope_cm-1_per_GPa": 3.3, "kinetic_energy_and_motion": "As 84%, Ca 16%"}, {"frequency_cm-1": 176, "symmetry": "E1u", "allowed_in": "infrared", "gruneisen_parameter": 1.27, "slope_cm-1_per_GPa": 5.0, "kinetic_energy_and_motion": "Ca 63%, As 37%; stretches Ca–As"}, {"frequency_cm-1": 180, "symmetry": "E1u", "allowed_in": "infrared", "gruneisen_parameter": 1.35, "slope_cm-1_per_GPa": 5.5, "kinetic_energy_and_motion": "Ca 87%; stretches Ca–As"}, {"frequency_cm-1": 195, "symmetry": "B1u", "allowed_in": "neither Raman nor infrared", "gruneisen_parameter": 1.08, "slope_cm-1_per_GPa": 4.8, "kinetic_energy_and_motion": "Ca 75%, As 25%; stretches Ca–As"}, {"frequency_cm-1": 199, "symmetry": "E2g", "allowed_in": "Raman", "gruneisen_parameter": 1.09, "slope_cm-1_per_GPa": 4.9, "kinetic_energy_and_motion": "Ca 76%, As 24%; stretches Ca–As"}, {"frequency_cm-1": 209, "symmetry": "A2g", "allowed_in": "neither Raman nor infrared", "gruneisen_parameter": 1.35, "slope_cm-1_per_GPa": 6.4, "kinetic_energy_and_motion": "Ca 86%"}, {"frequency_cm-1": 215, "symmetry": "A1g", "allowed_in": "Raman", "gruneisen_parameter": 0.89, "slope_cm-1_per_GPa": 4.3, "kinetic_energy_and_motion": "Ca 91%"}, {"frequency_cm-1": 229, "symmetry": "B2u", "allowed_in": "neither Raman nor infrared", "gruneisen_parameter": 1.42, "slope_cm-1_per_GPa": 7.3, "kinetic_energy_and_motion": "Ca 84%, As 16%; stretches Ca–As"}, {"frequency_cm-1": 247, "symmetry": "E1u", "allowed_in": "infrared", "gruneisen_parameter": 1.17, "slope_cm-1_per_GPa": 6.5, "kinetic_energy_and_motion": "Ca 87%; stretches Ca–As"}, {"frequency_cm-1": 259, "symmetry": "A2g", "allowed_in": "neither Raman nor infrared", "gruneisen_parameter": 1.5, "slope_cm-1_per_GPa": 8.8, "kinetic_energy_and_motion": "Ca 95%; stretches Ca–As"}, {"frequency_cm-1": 264, "symmetry": "E2g", "allowed_in": "Raman", "gruneisen_parameter": 1.05, "slope_cm-1_per_GPa": 6.2, "kinetic_energy_and_motion": "Ca 91%; stretches Ca–As"}, {"frequency_cm-1": 272, "symmetry": "B1u", "allowed_in": "neither Raman nor infrared", "gruneisen_parameter": 1.15, "slope_cm-1_per_GPa": 7.1, "kinetic_energy_and_motion": "Ca 99%; stretches Ca–As"}], "bulk_modulus_GPa": 44, "percent_change_of_axes_for_1_percent_of_volume": {"a": 0.21, "c": 0.58}}, "ground_state": {"method": "r²SCAN+rVV10", "program": "dft", "energy_above_hull_meV_per_atom": 0, "magnetic_order": "ferromagnetic", "kind_of_order_is_decided_in_this_method": false}, "notes_on_the_results": {"notes": ["If it's really a metal, free electrons largely hide the infrared lines.", "The lowest frequency is too near zero to tell whether the crystal would distort, since for such a vibration a real one under 23 cm⁻¹ can't be told from an imaginary one.", "Its harmonic spectrum, by frozen waves, leaves it unsettled whether any mode is imaginary. The lowest came out at 13i cm⁻¹ at q = (1/6, 0, 0).", "The remaining notes are on the crystal's structure and ground state.", "The magnetic order is undecided, since a rougher run with opposed spins, which are slight within the atomic spheres, ended near or below parallel spins and wasn't followed up. DFT often gives a metal weak moments that the real one lacks, so this one's may not be real."]}, "run_times": {"this_property": ["r²SCAN+rVV10 relaxation in a fixed cell, 5 runs (16 atoms, 288 k-points, spin-polarised): from 31 s (1 step) to 44 s (3 steps) on 16 vCPUs (AMD EPYC), summing to 3.2 min.", "r²SCAN+rVV10 finite-difference Γ-point phonons with their ground state, 3 runs (16 atoms, 288 k-points, spin-polarised): 15 to 16 min each on 16 vCPUs (AMD EPYC), summing to 46 min.", "Together these used 13 vCPU-hours."]}}